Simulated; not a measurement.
{"formula": "C6H3Cl2OTl", "space_group": "P2_1/c", "property": "point defect", "of": {"defect": "Tl vacancy"}, "method": {"name": "r²SCAN+rVV10 supercell at one k-point, searched from several starting structures in PBEsol, corrected for its size, and set against HSE06's band edges", "program": "VASP 6.6.1, with our DFT code for the band edges and the permittivity, and pydefect 0.10.1 for the correction", "known_error": "This sort of defect wasn't checked systematically, but donors' levels deeper than 0.1 eV were 0.4 eV from measured ones on average, and anion vacancies' 0.6 eV, and localised holes were up to 0.8 eV too deep; formation energies were 0.5 eV off for Schottky and Frenkel pairs, nearly all in halides, and a like calculation of neutral oxygen vacancies was 0.8 eV off."}, "notes": ["Charges from +3 to −1 were calculated, in a supercell of 156 atoms whose images lie 10.6 Å apart. There, at one mean-value k-point, away from Γ, VASP relaxed 14 defect structures with PBEsol, and then, with r²SCAN+rVV10, the best at each charge that the defect held. A relaxation stops, often at its first step in the second functional, once it is predicted to gain under 4 meV more in the first or 8 meV in the second, and that gain is counted. One that runs out of steps may have up to 50 meV left. The size correction (after Kumagai and Oba) uses a static permittivity taken as 4.3 to 5.6 by axis. In our DFT code's perturbation theory with r²SCAN a polar vibration is too near zero in frequency to fix the permittivity, and that vibration is taken as real and very soft.", "In such a compound of Tl, HSE06's gap may be too wide as well as too narrow, and the levels' depths err with it. The edges' error also passes into the formation energies of charged states, and of those with a shallow or localised carrier.", "The remaining notes are on the crystal's structure and ground state.", "The gap in r²SCAN+rVV10 is typically 20 to 30% too narrow, by our tests.", "With spin–orbit coupling a gap in r²SCAN+rVV10 is usually too narrow, so it needn't be nearer the real one than the gap without."], "caution": "Some of these results are doubtful; see the notes after them.", "values": {"host_band_gap_eV": 3.78, "stable_charges": [0, -1], "further_charges_may_be_stable": true, "transition_levels": [{"charges": "0/-1", "above_valence_band_eV": 1.2, "below_conduction_band_eV": 2.59, "kind": "hole localised at the defect"}], "formation_energy_with_fermi_level_at_valence_band_top_eV": {"0": 0.04, "-1": 1.23}, "formation_energy_with_fermi_level_in_mid_gap_eV": -0.66, "growth_for_these_energies": {"chemical_potentials_from_elements_at_0_K_eV": {"Tl": -1.46}, "in_equilibrium_with": ["the phases into which the crystal would decompose, in its place", "elemental C", "solid TlCl from the Materials Project", "solid (H₃O)Cl from the Materials Project", "solid CO₂ from the Materials Project", "solid (H₃O)Cl·2H₂O from the Materials Project"]}, "opposite_growth": {"chemical_potentials_from_elements_at_0_K_eV": {"Tl": -1.23}, "in_equilibrium_with": ["the phases into which the crystal would decompose, in its place", "Cl₂ gas at 1000 K and 1 bar", "solid TlCl from the Materials Project", "solid (H₃O)Cl from the Materials Project", "solid (H₃O)Cl·2H₂O from the Materials Project"], "adds_to_formation_energy_eV": 0.24}, "unpaired_electrons": {"0": 1, "-1": 0}}, "structure": {"cell": {"a": 3.808, "b": 19.86, "c": 9.657, "beta": 94.3}, "sites": [["Tl", "4e", 0.24, 0.0747, 0.0988], ["H", "4e", 0.1439, 0.6797, 0.5725], ["H", "4e", 0.2098, 0.1124, 0.4858], ["H", "4e", 0.4064, 0.2311, 0.5197], ["C", "4e", 0.2848, 0.6643, 0.6691], ["C", "4e", 0.3582, 0.7107, 0.7741], ["C", "4e", 0.3549, 0.1275, 0.5816], ["C", "4e", 0.3863, 0.5963, 0.6866], ["C", "4e", 0.4293, 0.0803, 0.6851], ["C", "4e", 0.4622, 0.194, 0.6004], ["O", "4e", 0.3197, 0.5519, 0.5871], ["Cl", "4e", 0.2097, 0.7068, 0.2471], ["Cl", "4e", 0.282, 0.5021, 0.1583]], "relaxed_in": "r²SCAN+rVV10", "starting_structure": "a measured one from the Crystallography Open Database"}, "ground_state": {"method": "r²SCAN+rVV10", "program": "our DFT code", "energy_above_hull_meV_per_atom": 339, "magnetic_order": "none"}, "notes_on_the_results": {"notes": ["Aligned by the mean electrostatic potential, HSE06's valence-band top lies 0.34 eV below r²SCAN+rVV10's, and its conduction-band bottom 0.28 eV above r²SCAN+rVV10's, whose gap is 3.16 eV with the supercell's settings. These values leave out spin–orbit coupling, which narrows the ground state's gap by 0.20 eV. Unless it is said below, a deep level stays put while those edges move, so its depth changes by that edge's shift.", "At the level (0/−1) the hole is localised on and around one O (one with 1 C and 2 Tl neighbours). Its energy is taken from the orbital that it empties, in the distorted cell with that orbital filled, since r²SCAN would spread it out, and moves with the valence-band top from r²SCAN to HSE06. In our tests holes that spread this far over their neighbours came out 0.2 to 0.3 eV too deep in a cell of the usual size. It isn't known whether the defect can turn positive, since no starting structure put a second hole into the first one's distortion.", "At a charge of −1, its 3 nearest O (at first 2.53 to 2.72 Å away) move about 0.2 Å outwards, and its nearest H (at first 2.98 Å away) moves by under 0.05 Å on average. At a charge of 0 the defect has the localised hole. 30% of its orbital is on one O, with 43% in all on three C and 6% on one Cl nearby. The O's bond to C, of 1.30 Å, shortens by 0.04 Å, and its 2 bonds to Tl, of 2.48 to 2.56 Å, lengthen by between 0.17 and 0.23 Å.", "By these energies the crystal can't form from Cl₂, H₂ and O₂ at 1000 K and 1 bar (−1.20 eV for Cl, −0.71 eV for H and −1.10 eV for O), so, of the growths that its competing phases allow, the one that needs the least of those gases is taken, whether or not it is the best. These energies put the crystal 339 meV per atom above its competing phases of other formulas, so it is taken as level with them, which narrows the chemical potentials' range or fixes them.", "The following capture's numbers are only for information, and aren't settled, since the carrier is loosely trapped, and in GaN such a one's emission came out 0.8 eV too low. At a charge of 0 the defect can capture an electron from the conduction-band bottom, which frees 2.59 eV. The atoms then move, by 3.7 amu^½ Å in mass-weighted distance, and give 0.41 eV to phonons, so the emission peaks at 2.18 eV. Of that relaxation, 0.14 eV is the correction for the cell's size, mostly for the ions' polarisation beyond it. The motion and its forces are only those within the cell. By the forces that set off that motion, the phonons' mean energy is 89 meV, and so the Huang–Rhys factor is 4.6. That makes the band 0.45 eV wide at half its height in the cold, and 0.47 eV at 300 K. The two states' parabolas cross 2.9 eV up, which is the classical barrier to capture without light. Any error in HSE06's gap passes into these energies.", "By this method a hole also traps itself in the perfect crystal, by 0.31 eV, so no more than the rest of its depth binds it to the defect.", "With the Fermi level less than 2.55 eV below the conduction-band bottom its energy is below zero, so it would form until it had pushed the Fermi level back. No growth is in equilibrium with so unstable a crystal. Its own atoms' chemical potentials are on average 0.34 eV higher than those that are used, and one element's may be many times that, which would shift the formation energies, but not the levels."]}, "run_times": {"this_property": ["Our DFT code, r²SCAN single point, 2 runs (52 atoms): 10 s (16 k-points) and 22 s (54 k-points) on 16 vCPUs (AMD EPYC).", "Our DFT code, r²SCAN single point with band energies, 4 runs (52 atoms): from 15 s (28 k-points, bands at 4 k-points) to 24 s (16 k-points, bands at 48 k-points) on 16 vCPUs (AMD EPYC), summing to 81 s.", "Our DFT code, HSE06 single point with band energies (52 atoms, 10 k-points, bands at 5 k-points): 3.8 min on 32 vCPUs (AMD EPYC).", "Our DFT code, r²SCAN DFPT Γ-point phonons, permittivity and Born charges with their ground state (52 atoms, 16 k-points, further k-points of its own for the field's response): 4.2 min on 16 vCPUs (AMD EPYC).", "pydefect, finite-size charge corrections, 34 runs: 2 to 19 s each on 4 vCPUs, summing to 3.8 min.", "Its runs, timed or not, include those on the perfect crystal, and any on an element, but not those behind its hull of competing phases."]}}